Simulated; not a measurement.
{"formula": "Ag4Au4Sn", "space_group": "I4/mmm", "property": "relaxed structure and formation energy", "method": {"name": "r²SCAN", "program": "dft", "known_error": "On alloys and other crystals with few anions or none in our tests, it missed measured formation enthalpies by 0.05 eV per atom and volumes by 1.5% on average. Its competing phases and elements may have used any of our builds. Put on one zero, their energies agreed within 0.13 meV per atom in nine of ten, but about one magnetic run in fifty ended in another state."}, "notes": ["A learned potential took the relaxation's first steps, and DFT finished it. No distortion of lower symmetry was looked for, except any that an order of spins or orbitals brings, so the crystal may be unstable against one.", "The values with spin–orbit coupling rest on a further run, with no atom moved. All the others leave it out.", "The hull is built from a list of measured and predicted phases of these elements, in the same method. Most of those were relaxed by a learned potential and then loosely by DFT, which in a few left the potential's cell as it was.", "In our tests the cohesive energies of 22 transition metals missed by 0.4 eV per atom on average, and a compound carries its elements' errors in proportion.", "The states at the Fermi level are averaged over about 0.1 eV.", "The formation energy is relative to fcc Ag, fcc Au and grey Sn.", "Our list of phases has no other structure of this formula, so none was compared.", "r²SCAN puts grey tin, the reference for Sn, about 0.1 eV per atom too far below white tin, the metal (against the real difference in Mehl et al., arXiv:2010.07168). So a metal's formation energy can be about 0.1 eV too high for each Sn atom, as our fit to measured intermetallics also finds, with a wide scatter. That changes its energy above the hull only where elemental Sn is a competing phase."], "structure": {"cell": {"a": 8.983, "c": 4.022}, "sites": [["Ag", "8i", 0.3379, 0, 0], ["Au", "8h", 0.3305, 0.3305, 0], ["Sn", "2a", 0, 0, 0]], "relaxed_in": "r²SCAN", "before_relaxation": {"source": "a calculated one from the Alexandria database", "space_group": "I4/mmm", "cell": {"a": 9.22, "c": 3.947}, "sites": [["Ag", "8i", 0.3369, 0, 0], ["Au", "8h", 0.3308, 0.3308, 0], ["Sn", "2a", 0, 0, 0]]}}, "values": {"formation_energy_eV_per_atom": -0.048, "energy_above_hull_meV_per_atom": 38, "cohesive_energy_eV_per_atom": 3.21, "band_gap_eV": 0.0, "states_at_fermi_level_per_eV_per_atom": 0.27, "unenhanced_sommerfeld_coefficient_mJ_per_K2_per_mol_of_atoms": 0.65, "density_g_per_cm3": 13.69, "volume_Å3_per_atom": 18.03, "magnetic_order": "none", "formation_energy_with_spin_orbit_eV_per_atom": -0.044, "band_gap_with_spin_orbit_eV": 0.0, "states_at_fermi_level_with_spin_orbit_per_eV_per_atom": 0.29, "dimensions_of_bonding": 3, "is_polar": false, "nearest_neighbours_Å": {"Au–Au": 2.87, "Ag–Ag": 2.88, "Au–Sn": 2.95}, "neighbours": {"Ag": "5 Ag (4 at 2.88 and 1 at 2.91 Å), 6 Au (4 at 2.94 and 2 at 2.97 Å) and 1 Sn at 3.04 Å [cuboctahedron]", "Au": "4 Au (2 at 2.87 and 2 at 3.05 Å), 6 Ag (4 at 2.94 and 2 at 2.97 Å) and 2 Sn at 2.95 Å [cuboctahedron]", "Sn": "8 Au at 2.95 Å and 4 Ag at 3.04 Å [cuboctahedron]"}, "lowest_mixture_of_other_formulas": [{"formula": "Ag4Au3", "space_group": "Immm", "share_of_atoms": 0.778, "formation_energy_eV_per_atom": -0.074, "structure_is_from": "Alexandria"}, {"formula": "AuSn", "space_group": "P6_3/mmc", "share_of_atoms": 0.222, "formation_energy_eV_per_atom": -0.13, "structure_is_from": "the Materials Project"}], "energy_above_that_mixture_meV_per_atom": 38}, "notes_on_the_results": {"notes": ["The relaxed crystal is itself among the listed phases, one from Alexandria.", "No lower state came from starting with parallel spins."]}, "run_times": {"relaxation_and_ground_state": ["The learned potential PET-MAD, first guess at the structure, which DFT may not use (9 atoms): 18 s on 4 vCPUs (Intel Xeon).", "r²SCAN single point, 5 runs (9 atoms): from 8 s (192 k-points, light settings) to 23 s (192 k-points, spin-polarised, light settings) on 4 vCPUs, summing to 71 s.", "r²SCAN relaxation (9 atoms, 320 k-points, 5 steps): 23 s on 4 vCPUs (Intel Xeon 6975P-C).", "r²SCAN single point with band energies (9 atoms, 320 k-points, bands at 145 k-points): 29 s on 4 vCPUs (Intel Xeon 6975P-C).", "r²SCAN single point with density of states (9 atoms, 192 k-points, 1,536-point k-mesh for the density of states): 41 s on 4 vCPUs (Intel Xeon Platinum 8259CL).", "r²SCAN+SOC single point with density of states (9 atoms, 192 k-points, 1,536-point k-mesh for the density of states): 1.8 min on 4 vCPUs (Intel Xeon 6975P-C).", "Together these used 19 vCPU-minutes."]}}